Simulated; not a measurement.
{"formula": "Cs3UCl6", "space_group": "P2_1/c", "property": "refractive index and optical absorption", "method": {"name": "r²SCAN+U by independent particles, moved to HSE06's gap, without excitons, local fields, phonons or spin–orbit coupling", "program": "dft", "known_error": "We have no test on magnets, and in our tests on 54 other crystals with direct gaps over 1.2 eV, it missed the refractive index measured below the gap by 3% on average."}, "notes": ["In a magnet one shift for all transitions is crude, and those within an ion's own shell, which colour many such crystals, are missing. With uranium, spin–orbit coupling could lower the edge by anything from almost nothing to about 1.2 eV, and no value from this spectrum is corrected for that. If p, d or f levels of uranium form a band edge, spin–orbit coupling mixes them, which can brighten a weak or forbidden transition, though not one that parity forbids. r²SCAN+U misplaces the f levels of uranium, so the transitions from or to them are unreliable.", "Spin–orbit coupling, which is left out, splits a partly filled f shell, and may change the gap and this spectrum markedly.", "The onsets share the error of HSE06's gap. We have no test on such magnets, and in our tests on four magnetic dioxides of actinides HSE06 missed the measured gap by 0.3 eV on average.", "The remaining notes are on the crystal's structure and ground state.", "The ground state's moments on uranium are the spins alone, without the orbital moments that spin–orbit coupling brings. The real moments on uranium, and their order, may be quite different, or they may vanish.", "In our tests on UO₂, CeO₂ and CeF₃, the gap in r²SCAN+U was about 1 to 3 eV too narrow (against the measured gaps in Chen and Kaltsoyannis, J. Phys. Chem. C 126, 11426, 2022; Lukens et al., Chemical Science, 2023; and Itoh et al., Journal of Luminescence, 2009).", "With spin–orbit coupling a gap in r²SCAN+U is usually too narrow, so it needn't be nearer the real one than the gap without.", "r²SCAN+U can choose the wrong magnetic order, or give one to a crystal that really has none."], "caution": "The crystal's structure or ground state is in some doubt; see the notes after the results.", "values": {"refractive_index_at_long_wavelengths": 1.63, "electronic_permittivity": 2.65, "refractive_index_at_589_nm": 1.66, "birefringence_at_long_wavelengths": 0.006, "birefringence_at_589_nm": 0.007, "abbe_number": 20, "onset_of_direct_absorption_at_1_per_μm_eV": 3.17, "onset_above_band_gap_eV": 0.23, "onset_of_direct_absorption_at_10_per_μm_eV": 3.31, "direct_absorption_at_589_nm_per_μm": 0, "efficiency_of_an_ideal_solar_cell_0.5_μm_thick_by_direct_absorption_percent": 2.2}, "structure": {"cell": {"a": 8.092, "b": 8.671, "c": 13.822, "beta": 123.63}, "sites": [["Cs", "2a", 0, 0, 0], ["Cs", "4e", 0.2161, 0.0687, 0.7433], ["U", "2d", 0.5, 0, 0.5], ["Cl", "4e", 0.175, 0.1729, 0.453], ["Cl", "4e", 0.2623, 0.7366, 0.4266], ["Cl", "4e", 0.3973, 0.0571, 0.276]], "relaxed_in": "r²SCAN+U (U = 1 eV on uranium)", "starting_structure": "a calculated one from the Alexandria database"}, "ground_state": {"method": "r²SCAN+U", "program": "dft", "energy_above_hull_meV_per_atom": 16, "magnetic_order": "ferromagnetic", "kind_of_order_is_decided_in_this_method": false}, "notes_on_the_results": {"notes": ["Every transition is moved up by 0.46 eV, which makes the least direct gap 2.94 eV, as in HSE06. That is also its band gap.", "The transition across r²SCAN+U's least direct gap, at Γ, is forbidden or nearly so: its Kane energy 2|p|²/m is under 0.01 eV. No transition at that point up to 3.0 eV higher has a mean Kane energy of 1 eV.", "The polarisations' onsets lie close together: their spread, from where one reaches 1 per μm to where all do, is 0.06 eV.", "Up to 10 eV, the mean ε₂, smoothed by 0.1 eV, has peaks of 1.1 at 3.4 eV, 2.8 at 7.2 eV and 3.2 at 8.9 eV.", "Sunlight (AM1.5G) offers 2.2 mA/cm² above the band gap of 2.94 eV, of which a film 500 nm thick on a mirror, with no reflection at its front, absorbs 0.9. With only the radiative loss of a perfect absorber with that gap, a film's efficiency would be 2.2%.", "The remaining notes are on the crystal's structure and ground state.", "The crystal lies 16 meV per atom above another structure of this formula, one built by analogy with a form of Cs₃PrCl₆, in space group C2/c.", "The magnetic order is undecided, since the lowest states are too close to rank with confidence. The spins lie 8.1 Å or more apart and hardly couple, so they would be paramagnetic at all but the lowest temperatures."]}, "run_times": {"this_property": ["HSE06 single point with band energies, 2 runs (20 atoms, 12 k-points, bands at 7 k-points, spin-polarised): 10 to 15 min each on 32 vCPUs (Intel Xeon).", "PBEsol+U single point, 2 runs (20 atoms, 4 k-points, spin-polarised): 34 s to 6.8 min each on 4 vCPUs (Intel Xeon).", "PBEsol+U search for the lowest filling of the orbitals (20 atoms, 4 k-points, spin-polarised, light settings): 6.4 min on 4 vCPUs (Intel Xeon).", "r²SCAN+U single point with independent-particle optics, 2 runs (20 atoms, 60 k-points, spin-polarised): 1.8 min (1 k-point for the optics, 68 empty bands) and 51 min (158 empty bands, k·p interpolation between the k-points) on 16 vCPUs.", "Together these used 28 vCPU-hours."]}}